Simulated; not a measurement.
{"formula": "Ti2CrGa", "space_group": "P4/mmm", "property": "magnetic ordering temperature, exchange couplings and magnons", "method": {"name": "r²SCAN linear response, with a classical Monte Carlo", "program": "The DFT code and UppASD 6.0.2"}, "notes": ["The spins are turned slightly, with all the electrons free to relax, and the energy is mapped on E = −Σ J e·e over pairs of unit vectors, so a positive J favours parallel spins.", "The Curie–Weiss temperature is much rougher than an ordering temperature, and can have the wrong sign where couplings compete.", "A coupling's neighbours are the number of such pairs that an atom of its first site has, on average.", "The remaining notes are on the crystal's structure and ground state.", "r²SCAN puts the magnetic metals Cr, Fe and Co too low in energy beside many of their compounds, so one that has been made can seem unstable, most of all where that element is among its competing phases.", "r²SCAN can give a metal moments that are too large, or that the real one lacks, and can choose the wrong order."], "caution": "Some of these results are doubtful; see the notes after them.", "values": {"neel_temperature_K": 478, "mean_field_temperature_K": 615, "curie_weiss_temperature_K": 476, "model_keeps_the_order": true, "magnon_bandwidth_meV": 407, "fastest_magnon_speed_km_per_s": 45, "mean_spins_by_hirshfeld_partitioning_μB": {"Cr": 1.05}, "chief_couplings": [{"pair": "Cr–Cr", "distance_Å": 3.14, "neighbours": 4, "spins": "parallel", "J_meV": 23.6}, {"pair": "Cr–Cr", "distance_Å": 4.45, "neighbours": 4, "spins": "parallel", "J_meV": 10.1}, {"pair": "Cr–Cr", "distance_Å": 5.99, "neighbours": 2, "spins": "opposed", "J_meV": -2.3}, {"pair": "Cr–Cr", "distance_Å": 6.29, "neighbours": 4, "spins": "parallel", "J_meV": -0.9}, {"pair": "Cr–Cr", "distance_Å": 6.77, "neighbours": 8, "spins": "opposed", "J_meV": -0.7}]}, "structure": {"cell": {"a": 3.145, "c": 5.992}, "sites": [["Ti", "2g", 0, 0, 0.2323], ["Cr", "1c", 0.5, 0.5, 0], ["Ga", "1d", 0.5, 0.5, 0.5]], "relaxed_in": "r²SCAN", "starting_structure": "a calculated one from the Alexandria database"}, "ground_state": {"method": "r²SCAN", "program": "dft", "energy_above_hull_meV_per_atom": 66, "magnetic_order": "antiferromagnetic"}, "notes_on_the_results": {"notes": ["In this calculation it is a metal. The moment on Ti (0.43 μB) counts as induced, and not as a spin. Induced moments are by Hirshfeld's partitioning. The spins of Cr are given the atoms' own moments, by Hirshfeld's partitioning, since the DFT code's figure for the moment that turns with each is much smaller, or of the other sign. The magnons depend on that choice, and are rough.", "All of one atom's couplings add up to: Cr +159 meV. In such a sum each counts as positive where it favours this order. The model fades them out between 12 and 24 Å, and each sum is of the faded ones, though the chief couplings are given whole. In the model, parallel spins lie 18 meV per spin above this order, with the structure held.", "In the model this order is stable against every small turn, so no spiral, canting or other order lies lower.", "Moments this small change their size as they turn, which the model leaves out, so the temperatures may be wrong by a factor of two or more.", "The magnons are from linear spin-wave theory without anisotropy. The higher magnons would be broadened by the electrons' spin flips. The model holds these small moments at a fixed size, so its magnons may be far off.", "The response is on a k-mesh of 972 points, with a smearing of 0.1 eV.", "A metal's distant couplings converge slowly. In our test on 142 metals of up to 16 atoms, by the force theorem, a k-mesh 1.5 times as fine, with the couplings faded out by 36 Å, changed the mean-field temperature by a median 1%. It changed those stiffnesses and magnon speeds that we would give as values by a median 3%, and one in ten by over 14%, and it reversed the order's stability against small turns in 9 of the metals."]}, "run_times": {"this_property": ["r²SCAN single point (8 atoms, 144 k-points, spin-polarised, light settings): 8 s on 4 vCPUs (AMD EPYC).", "r²SCAN single point with exchange couplings (8 atoms, 972 k-points, spin-polarised): 8.4 min on 8 vCPUs (Intel Xeon).", "UppASD, classical Heisenberg Monte Carlo temperature scan with the model's ground state and spin waves (2 spins and 976 couplings per cell, supercells of some thousands of spins): 6.4 min on 2 vCPUs (AMD EPYC).", "Together these used 80 vCPU-minutes."]}}